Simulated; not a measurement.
{"formula": "Cu2Au7Al2", "space_group": "Immm", "property": "orbital make-up of the electronic states", "method": {"name": "r²SCAN, with Löwdin's projections of the states", "program": "our DFT code", "known_error": "In our tests on 61 crystals, our DFT code and VASP agreed within 0.05 eV on a centre and 1 point on a share nine times in ten, but another choice of orbitals often changes a share by 10 to 60% of itself, and typically moves a centre by 0.1 eV, or by 0.3 for an early metal's d and 0.7 for a metal's p."}, "notes": ["Our DFT code projects the states on free atoms' orbitals, made orthogonal by Löwdin's method, and our own script averages over energy, so counts and shares are approximate.", "A shell's centre is the mean energy of the middle 80% of its filled states, over all its element's atoms, and its marks are the means around their 10% and 90% points. Its count includes its share of the bonds, so a formally empty shell has one too.", "Energies are from the Fermi level, and states are counted down to −12 eV, or −17 for Al 3p. A shell may have gaps between its marks, so its centre is a mean and needn't be a level. Weight in a distant band can pull a mark far out, and the centre too.", "Densities of states are of both spins, and are converged to about 5%, except beside narrow peaks and in dips. Those at the Fermi level are averaged over about 0.1 eV, so beside a steep edge they take in its tail.", "These states are calculated without spin–orbit coupling, which would split Au 5d."], "caution": "Some of these results are doubtful; see the notes after them.", "values": {"filled_shells": {"Cu 3d": {"electrons_per_atom": 9.8, "centre_eV": -2.9, "lower_mark_eV": -4.7, "upper_mark_eV": -2.1}, "Au 5d": {"electrons_per_atom": 9.7, "centre_eV": -4.8, "lower_mark_eV": -6.6, "upper_mark_eV": -2.7}, "Al 3p": {"electrons_per_atom": 2.5, "centre_eV": -4.47, "lower_mark_eV": -7.8, "upper_mark_eV": -0.6}}, "states_at_the_fermi_level_per_eV_per_atom": 0.26, "mean_states_per_eV_per_atom_in_ranges_from_the_fermi_level": {"−1.5 to 0 eV": 0.31, "−0.3 to 0 eV": 0.28, "0 to 0.3 eV": 0.26, "0 to 1.5 eV": 0.24}, "shares_at_the_fermi_level_percent": {"Al 3p": 28, "Au 5d": 18, "Cu 3d": 6, "the rest": 48}, "states_at_the_fermi_level_per_eV_per_atom_of_its_element": {"Cu 3d": 0.093, "Au 5d": 0.074, "Al 3p": 0.4}}, "structure": {"cell": {"a": 4.111, "b": 8.703, "c": 10.028}, "sites": [["Cu", "4g", 0, 0.2181, 0], ["Au", "2b", 0, 0.5, 0.5], ["Au", "4j", 0.5, 0, 0.3568], ["Au", "8l", 0, 0.2255, 0.3457], ["Al", "4i", 0, 0, 0.1785]], "relaxed_in": "r²SCAN", "starting_structure": "a calculated one from the Alexandria database"}, "ground_state": {"method": "r²SCAN", "program": "our DFT code", "energy_above_hull_meV_per_atom": 53, "magnetic_order": "none"}, "notes_on_the_results": {"notes": ["Within 1.5 eV of the Fermi level the density of states, per eV and atom and averaged over about 0.1 eV, is highest (0.36) at the lower end of that range. Within 1.5 eV of the Fermi level it is lowest (0.20) at +1.05 eV.", "The rest of the states lies in shells that aren't named, such as most elements' outer s, or in no orbital, as between the atoms. At the Fermi level it is so large that the named shells are a poor description. Most metals' empty p shells aren't projected on, so their neighbours' counts and shares take in part of that weight."]}, "run_times": {"this_property": ["Our DFT code, r²SCAN single point with density of states (11 atoms, 10×10×10 k-mesh, 18×18×18 k-mesh for the density of states): 42 s on 16 vCPUs (AMD EPYC)."]}}